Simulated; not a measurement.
{"formula": "Cu2(OH)3Cl", "space_group": "P2_1/m", "property": "effective masses", "method": {"name": "r²SCAN+rVV10 without spin–orbit coupling or phonons, as the bare bands' conductivity masses, averaged over each edge's carriers at 300 K", "program": "The DFT code and BoltzTraP2 26.3.1", "known_error": "We have no test on magnets or on bands as narrow as its electrons' and holes', whose masses depend strongly on the functional, and whose real carriers often hop as small polarons."}, "notes": ["The layers lie in the ab plane.", "A carrier's mass is the harmonic mean over directions.", "The distance to the next band is the least at one k-point, among the states within 0.1 eV of the edge.", "The moments are held in their order, which a real crystal may have lost at 300 K. Another order, even of nearly the same energy, can halve or double a heavy mass.", "Values are capped at 50 mₑ. A heavier mass is only rough, and the interpolation's noise can make it far too light.", "The remaining notes are on the crystal's structure and ground state.", "A real form can lie above another if it is made at high pressure or temperature. DFT can also misrank two forms, as r²SCAN puts rutile above anatase, and hcp Co above bcc.", "Without a U, the gap in r²SCAN+rVV10 of a compound with moments on an open d shell can be several times too narrow.", "r²SCAN+rVV10 can choose the wrong magnetic order, or give one to a crystal that really has none."], "caution": "Some of these results are doubtful; see the notes after them.", "structure": {"cell": {"a": 5.606, "b": 6.053, "c": 5.674, "beta": 93.36}, "sites": [["Cu", "2a", 0, 0, 0], ["Cu", "2e", 0.5026, 0.25, 0.9866], ["O", "2e", 0.1241, 0.25, 0.1735], ["O", "4f", 0.3157, 0.5056, 0.8572], ["H", "2e", 0.0692, 0.25, 0.3329], ["H", "4f", 0.3001, 0.5314, 0.6868], ["Cl", "2e", 0.7897, 0.25, 0.6235]], "relaxed_in": "r²SCAN+rVV10", "starting_structure": "a measured one from the Crystallography Open Database"}, "values": {"electron_mass_mₑ": 4.7, "electron_masses_by_direction_mₑ": {"along b": 1.8, "along [101]": 14, "along [10−1]": "over 50"}, "electron_mass_within_layers_mₑ": 3.3, "electron_density_of_states_mass_mₑ": 9.0, "effective_density_of_conduction_states_at_300_K_per_cm3": 6.7e+20, "distance_to_the_next_conduction_band_of_its_spin_eV": 0.0, "hole_mass_mₑ": 3.9, "hole_masses_by_direction_mₑ": {"along b": 1.6, "at 9° from [101]": 12, "at 8° from [10−1]": 22}, "hole_mass_within_layers_mₑ": 2.8, "hole_density_of_states_mass_mₑ": 4.5, "effective_density_of_valence_states_at_300_K_per_cm3": 2.4e+20, "distance_to_the_next_valence_band_of_its_spin_eV": 0.03}, "ground_state": {"method": "r²SCAN+rVV10", "program": "dft", "energy_above_hull_meV_per_atom": 6, "magnetic_order": "antiferromagnetic"}, "notes_on_the_results": {"notes": ["Electrons: 1.78 mₑ along b, 14.2 along [101] and 86 along [10−1], with a harmonic mean of 4.67. Within the layers the mass runs from 1.78 mₑ along b to 25.2 along a, with a harmonic mean of 3.33. Their density-of-states mass, with all bands and valleys, is 8.96 mₑ. Two bands of one spin meet at the edge.", "The gap of these bands, 1.05 eV, is well under HSE06's, 3.54, but HSE06 can overstate the gaps of such compounds, so either may be the nearer.", "The magnetic cell is twice as large as the crystal's primitive cell. That folds the bands, so the next band can be the same one, brought from another wavevector.", "The remaining notes are on the crystal's structure and ground state.", "The crystal lies 6 meV per atom above another structure of this formula, one from the Materials Project in space group P2_1/c."]}, "run_times": {"this_property": ["r²SCAN+rVV10 single point with band energies, 5 runs (36 atoms, 108 k-points, spin-polarised): from 30 s (bands at 48 k-points) to 94 s (bands at 320 k-points) on 16 vCPUs (AMD EPYC), summing to 6.0 min.", "BoltzTraP2, band interpolation and Boltzmann transport (36 atoms, 16 bands, 561 irreducible k-points): 8 s on 4 vCPUs (AMD EPYC).", "Together these used 97 vCPU-minutes."]}}